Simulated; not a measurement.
{"formula": "K2NaYF6", "space_group": "Fm-3m", "property": "band gap", "method": {"name": "HSE06, without phonons or spin–orbit coupling, but for the values that name the coupling", "program": "dft"}, "values": {"band_gap_eV": 8.58, "gap_type": "direct", "valence_top_at": "Γ", "conduction_bottom_at": "Γ", "least_direct_gap_eV": 8.58, "band_gap_with_spin_orbit_eV": 8.57}, "structure": {"cell": {"a": 8.727}, "sites": [["K", "8c", 0.25, 0.25, 0.25], ["Na", "4a", 0, 0, 0], ["Y", "4b", 0.5, 0.5, 0.5], ["F", "24e", 0.2536, 0, 0]], "relaxed_in": "r²SCAN", "starting_structure": "a calculated one from the Materials Project"}, "ground_state": {"method": "r²SCAN", "program": "dft", "energy_above_hull_meV_per_atom": 50, "band_gap_eV": 7.34, "magnetic_order": "none"}, "notes_on_the_results": {"notes": ["The gap with spin–orbit coupling is HSE06's, less the 0.01 eV that the coupling takes from the gap in r²SCAN on this structure."], "on_the_method": {"known_error": "In our tests on 19 halides to which it gave over 6 eV, HSE06 was 2 eV narrower than the measured gap on average."}}, "run_times": {"this_property": ["HSE06 single point with band energies (10 atoms, 3×3×3 k-mesh, bands at 3 k-points): 10 s on 16 vCPUs (AMD EPYC).", "r²SCAN+SOC single point with band energies (10 atoms, 4×4×4 k-mesh, with a search for the band edges over many further k-points): 6 s on 16 vCPUs (AMD EPYC).", "Together these used 4.3 vCPU-minutes.", "Of these, the runs added for a study of the band edges with spin–orbit coupling (methods run: r²SCAN+SOC) used 96 vCPU-seconds.", "A calculation may also rest on runs that weren't added for it."]}}